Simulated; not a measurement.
{"formula": "BaCu2Si3", "space_group": "Cmcm", "property": "plasma frequency and Fermi velocity", "method": {"name": "r²SCAN", "program": "The DFT code and BoltzTraP2 26.3.1", "known_error": "In our tests on 28 metals, its plasma frequencies missed the measured ones by 13% in the median and were mostly too high, most of all in the magnets Fe and FeSn, at 1.7 and 2.6 times the measured."}, "notes": ["BoltzTraP2 interpolated the bands from 406 irreducible k-points. The sums over the Fermi surface are at 300 K, without spin–orbit coupling. The plasma frequency is Drude's, unscreened. All electrons are taken to have one mean free path λ, which isn't calculated. Correlations that make electrons heavier are left out."], "values": {"plasma_frequency_eV": 3.63, "rms_fermi_velocity_1e5_m_per_s": 5.2, "resistivity_times_mean_free_path_1e-16_ohm_m2": 21.3, "lowest_plasma_frequency_eV": 2.82, "highest_plasma_frequency_eV": 4.07, "resistivity_times_mean_free_path_along_best_axis_1e-16_ohm_m2": 16.6, "resistivity_times_mean_free_path_along_worst_axis_1e-16_ohm_m2": 28.0}, "structure": {"cell": {"a": 7.691, "b": 9.656, "c": 6.142}, "sites": [["Ba", "4c", 0, 0.1976, 0.25], ["Cu", "8e", 0.3371, 0, 0], ["Si", "4c", 0, 0.6527, 0.25], ["Si", "8g", 0.1491, 0.8842, 0.25]], "relaxed_in": "r²SCAN", "starting_structure": "a calculated one from the Alexandria database"}, "ground_state": {"method": "r²SCAN", "program": "dft", "energy_above_hull_meV_per_atom": 82, "magnetic_order": "none"}, "notes_on_the_results": {"notes": ["The plasma frequency is 4.07 eV along b, 3.89 along c and 2.82 along a, with a root mean square of 3.63. On their own k-mesh, these sums have 0.36 states per eV and atom at the Fermi level.", "The resistivity times λ is 16.6 × 10⁻¹⁶ Ω m² along b, 22.2 along c and 28.0 along a, with a harmonic mean of 21.3."]}, "run_times": {"this_property": ["r²SCAN single point with band energies, 5 runs (12 atoms, 200 k-points): from 10 s (bands at 175 k-points) to 20 s (bands at 320 k-points) on 16 vCPUs (AMD EPYC), summing to 78 s.", "BoltzTraP2, band interpolation and Boltzmann transport, 3 runs (12 atoms, 6 bands): from 4 s (72 irreducible k-points) to 5 s (406 irreducible k-points) on 4 vCPUs (Intel Xeon), summing to 14 s.", "Together these used 22 vCPU-minutes."]}}